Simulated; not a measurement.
{"formula": "GdMnSbO6", "space_group": "P312", "property": "band gap", "method": {"name": "HSE06, without phonons or spin–orbit coupling, but for the values that name the coupling", "program": "dft", "known_error": "In our tests on 44 magnetic insulators of 3d metals, HSE06 missed the measured gap, mostly an edge of absorption, by 0.7 eV on average, and was usually too wide."}, "notes": ["Whether the gap is direct is judged in the zone of the magnetic cell, which is twice as large as the crystal's primitive cell and folds its bands.", "Excitations within a partly filled d shell can absorb light far below this gap.", "That is with the moments along c, and is only an estimate, since a magnet's band edges may be other states in the two methods.", "The remaining notes are on the crystal's structure and ground state.", "r²SCAN+U can choose the wrong magnetic order, or give one to a crystal that really has none."], "structure": {"cell": {"a": 5.093, "c": 4.969}, "sites": [["Gd", "1a", 0, 0, 0], ["Mn", "1d", "1/3", "2/3", 0.5], ["Sb", "1f", "2/3", "1/3", 0.5], ["O", "6l", 0.0108, 0.3714, 0.2841]], "relaxed_in": "r²SCAN+U (U = 1.7 eV on Mn)", "starting_structure": "a guess, made by putting other elements into another crystal's structure, and relaxing or resizing it with learned potentials"}, "values": {"band_gap_eV": 4.18, "gap_type": "indirect", "least_direct_gap_eV": 4.32, "band_gap_with_spin_orbit_eV": 4.17, "sizes_of_the_largest_moments_within_atomic_spheres_μB": {"Gd": 6.89, "Mn": 2.65}}, "ground_state": {"method": "r²SCAN+U", "program": "dft", "energy_above_hull_meV_per_atom": 0, "band_gap_eV": 2.9, "band_gap_with_spin_orbit_eV": 2.89, "magnetic_order": "antiferromagnetic"}, "notes_on_the_results": {"notes": ["The gap with spin–orbit coupling is HSE06's, less the 0.01 eV that the coupling takes from the gap in r²SCAN+U on this structure."]}, "run_times": {"this_property": ["HSE06 single point with band energies (18 atoms, 36 k-points, bands at 8 k-points, spin-polarised): 72 s on 16 vCPUs (AMD EPYC)."]}}